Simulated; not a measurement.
{"formula": "FrK4F5", "space_group": "C2/m", "property": "spin–orbit splittings at the band edges", "method": {"name": "r²SCAN with spin–orbit coupling", "program": "dft", "known_error": "In our tests on 11 semiconductors with no atom heavier than tellurium, r²SCAN's split-off energies were typically 5% under the measured ones (in Carrier and Wei, arXiv:cond-mat/0403409), while its gaps are usually too narrow, and its spin splittings have had only one test against measurement (Sakano et al., arXiv:1205.3005)."}, "notes": ["The bands, and so the gap, were made self-consistent with spin–orbit coupling, with no atom moved.", "The crystal has an inversion, which with time reversal keeps every level twofold, so no band's spins are split.", "Coordinates of k are in the reciprocal axes of the conventional cell.", "The remaining notes are on the crystal's structure and ground state.", "Nearly all the compounds of Fr from which the hull is built are copies of like elements' compounds, so a missing competing phase is likelier than usual.", "The gap of a halide in r²SCAN is typically 25 to 35% too narrow, by our tests.", "With spin–orbit coupling a gap in r²SCAN is usually too narrow, so it needn't be nearer the real one than the gap without."], "structure": {"cell": {"a": 12.834, "b": 3.895, "c": 9.562, "beta": 119.22}, "sites": [["Fr", "2a", 0, 0, 0], ["K", "4i", 0.2, 0, 0.7882], ["K", "4i", 0.4021, 0, 0.5948], ["F", "2c", 0, 0, 0.5], ["F", "4i", 0.2077, 0, 0.3209], ["F", "4i", 0.3863, 0, 0.1191]], "relaxed_in": "r²SCAN", "starting_structure": "a guess, made by putting other elements into another crystal's structure, with its cell estimated from like compounds, by learned potentials and a fit to DFT's volumes"}, "values": {"r²SCAN_gap_without_the_coupling_eV": 6.23, "r²SCAN_gap_with_the_coupling_eV": 6.04, "valence_top_at": "near k = (0.02, 0.52, 0)", "conduction_bottom_at": "Γ", "valence_spin_splitting_meV": 0, "valence_spin_splitting_coefficient_α_eV_Å": 0, "conduction_spin_splitting_meV": 0, "conduction_spin_splitting_coefficient_α_eV_Å": 0}, "ground_state": {"method": "r²SCAN", "program": "dft", "energy_above_hull_meV_per_atom": 29, "magnetic_order": "none"}, "notes_on_the_results": {"notes": ["Without the coupling, neither edge is a threefold level that lies clear of the other bands, so no split-off energy is given."]}, "run_times": {"this_property": ["r²SCAN+SOC single point with band energies (10 atoms, 48 k-points, with a search for the band edges over many further k-points): 3.0 min on 16 vCPUs (Intel Xeon)."]}}